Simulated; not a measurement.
{"formula": "SrSn3Se4", "space_group": "Pm", "property": "surface energy and band edges", "of": {"face": "(1 1 -1)", "terminations": ["Se, with Sn (out of SrSn) at 0.26 Å and Se at 0.65 Å beneath it as cut", "Sr (out of SrSn), with Se at 0.10 Å and Se at 0.58 Å beneath it as cut"]}, "method": {"name": "r²SCAN+rVV10 on a slab", "program": "dft"}, "notes": ["The cut isn't flat, but goes round some atoms.", "The slab's two sides differ, so its energy and stress are their means, and any pair of numbers is in the order of the terminations.", "The slab is bare and stoichiometric. A learned potential (PET-OMat) chose its cut.", "The values leave out spin–orbit coupling."], "caution": "Some of these results are doubtful; see the notes after them.", "structure": {"cell": {"a": 4.446, "b": 4.222, "c": 11.818, "beta": 91.96}, "sites": [["Sr", "1a", 0, 0, 0], ["Sn", "1a", 0.2247, 0, 0.5064], ["Sn", "1b", 0.5238, 0.5, 0.7308], ["Sn", "1b", 0.7349, 0.5, 0.2398], ["Se", "1a", 0.3324, 0, 0.2499], ["Se", "1a", 0.9318, 0, 0.7358], ["Se", "1b", 0.4928, 0.5, 0.9598], ["Se", "1b", 0.8277, 0.5, 0.4642]], "relaxed_in": "r²SCAN+rVV10", "starting_structure": "a calculated one from the Open Quantum Materials Database", "slab": {"atoms": 48, "thickness_A": 17.9, "surface_cell": {"a": 6.13, "b": 12.55, "gamma": 104.8}}}, "values": {"mean_surface_energy_J_per_m2": null, "ionisation_energy_eV": null, "electron_affinity_eV": null}, "ground_state": {"method": "r²SCAN+rVV10", "program": "dft", "energy_above_hull_meV_per_atom": 31, "magnetic_order": "none"}, "notes_on_the_results": {"notes": ["As cut, the slab has an electric field inside, from a polar cut or from charge that passes between its sides, and it wasn't relaxed. Another termination of this face needn't have one. Such a field tilts a slab's levels, and makes its energy depend on its thickness. So its figures are unreliable, and none is given as a value.", "The cut breaks 4.0 Sn–Se (2.77 to 2.79 Å) and 4.0 Sr–Se (3.09 to 3.26 Å) bonds per nm², besides 5.4 Sn–Se (3.38 to 3.46 Å) and 1.3 Sn–Sn (3.61 Å) contacts, for the two new faces together.", "The remaining notes are on the crystal's structure and ground state.", "At its size, the gap in r²SCAN+rVV10 is typically 20 to 40% too narrow, by our tests, and can be under half the real one."], "on_the_method": {"known_error": "None applies, since it gives no value."}}, "run_times": {"this_property": ["The learned potential PET-OMat, first guess at the structure, which DFT may not use (8 atoms): 9 s on 4 vCPUs (Intel Xeon).", "The learned potential PET-OMat, screening and relaxations of candidate slabs, 4 runs (at most 128 atoms): from 49 s (1 face) to 2.4 min (13 faces) on 16 vCPUs (AMD EPYC), summing to 6.2 min.", "r²SCAN+rVV10 single point, 3 runs (cell with vacuum): from 19 s (16 atoms, 49 k-points) to 86 s (48 atoms, 15 k-points) on 16 vCPUs (AMD EPYC), summing to 2.1 min.", "r²SCAN+rVV10 single point, 9 runs: from 23 s (8 atoms, 147 k-points) to 3.9 min (8 atoms, 990 k-points) on 4 vCPUs, summing to 15 min.", "r²SCAN+rVV10 single point, 5 runs (48 atoms, cell with vacuum): from 5 s (15 k-points) to 9 s (45 k-points) on one H100 GPU, summing to 33 s.", "r²SCAN+rVV10 single point, 2 runs (48 atoms, cell with vacuum): 91 s (15 k-points) and 2.6 min (45 k-points) on 16 vCPUs (AMD EPYC).", "r²SCAN+rVV10 single point with band energies (8 atoms, 96 k-points, bands at 1 k-point): 19 s on 4 vCPUs (AMD EPYC).", "HSE06 single point with band energies (8 atoms, 72 k-points, bands at 4 k-points): 63 s on 16 vCPUs (AMD EPYC).", "r²SCAN+rVV10 single point with band energies (8 atoms, 72 k-points, bands at 1 k-point): 13 s on 4 vCPUs (AMD EPYC).", "Together these used 4.7 vCPU-hours and 33 s of an H100.", "These runs were for 7 cuts of its faces together."]}}